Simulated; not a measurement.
{"material": "Nb(110) on LiTaO₃(11−20) (lithium niobate structure)", "family": "metal films on oxides and halides", "design": {"metal": "Nb(110)", "substrate": "LiTaO3(11-20)"}, "interface": "Nb(110) on LiTaO₃(11−20) (lithium niobate structure)", "metal_structure": "bcc", "model": "A clean film on a clean face, at 0 K. It is strained to a common cell with at least six of its atoms to a layer, and never to a smaller one or a multiple of that, even where the two lattices match, so it usually meets the face at many different sites. The work of adhesion is the work to part them, or twice the metal's surface energy if that is less. The contact angle follows from it by the Young–Dupré equation.", "method": "r²SCAN+rVV10 with PAW, in the DFT code. The learned potential PET-MAD searched for the face's reconstruction and the film's placing, and DFT relaxed the lowest that it found, with the ceramic's lower half held and the film's outer layers rigid. There is no dipole correction. The search had left different reconstructions on the slab's top and its underside, and the film was laid on each. The first is the top's, and the second is the underside's, copied to the top. The work is counted from the more stable interface, which is the first, to the lower of the two bare slabs and of the two free films. The structures, the distances and the work before the sides relax are that interface's. The ceramic's surface energy is that of a slab with the lower of those two reconstructions on both sides, by r²SCAN+rVV10, with its own PAW datasets and a smooth cutoff centred on 540 eV. The metal's surface energy is for the film's own strain, by r²SCAN+rVV10, with its own PAW datasets and a smooth cutoff centred on 330 eV. The crystal was strained in the plane as the film is, and its planes' spacing was relaxed. A slab of eight such planes, with one cell in the plane and so no room to reconstruct, was relaxed, and counted from that crystal. With no strain that method gives 2.49 J/m², against 2.48 at 450 eV in the DFT code. Each material's crystal and the ceramic's surface energy were calculated once beforehand, and aren't among this design's timed runs. The crystals are from the DFT code.", "check_against_measurements": {"summary": "The work of adhesion was compared with published wetting, mostly read at second hand (Harding 1970, Ogino 1973, Li 1992, Gladkikh 2015, and others). Nearly all is of liquid drops, whose works were divided by 0.78, the median ratio of the liquids' measured tensions to the calculated surface energies. On 46 pairs, changes were 0.73 J/m² off, against 0.84 for predicting none, but changes of substrate alone were no better than predicting none, and Fe, Co and Ni on silica came out about 1 J/m² too low. So the least change is supported only for a change of metal. A single contact angle, fitted to all pairs, does better, at 0.60. Pairs that reacted in the laboratory were left out, though some are allowed here, such as Ti on MgO. The angle was not scored, and the height and the barrier are unchecked. Three pairs that were found later, on Y₂O₃ and BaTiO₃, were missed by 0.4 to 0.6 J/m², and leave those figures nearly as they are. Only 16 of the listed crystals were compared, so the rest are unchecked, as are films of Sb, Bi and compounds.", "properties": {"work of adhesion": {"bar": "missed, with an error in a change of 0.73 J/m² where at most 0.45 was allowed, and 73% of signs right where 80% were needed", "least_change_taken_as_resolved": "0.8 J/m²"}}, "failed": {"a work of adhesion's change between two substrates": "an error in a change of 0.68 J/m², against a bar of 0.45 and 0.60 for predicting no change"}}, "warnings": ["There is no Hubbard U, and no spin unless the metal is a magnet, so electrons that pass to the oxide's cations are poorly described."], "caution": "Some of these results are doubtful; see the notes after them.", "work_of_adhesion_J_per_m2": 2.07, "work_to_part_J_per_m2": 2.07, "work_to_part_before_sides_relax_J_per_m2": 6.13, "work_to_part_by_PET_MAD_J_per_m2": null, "given_back_as_sides_relax_J_per_m2": null, "contact_angle_degrees": 100, "metal_surface_energy_J_per_m2": 2.52, "ceramic_surface_energy_mean_of_both_faces_J_per_m2": 1.48, "first_layer_above_highest_ceramic_atom_angstrom": 1.19, "first_layer_to_nearest_ceramic_atom": {"Nb–O": {"least_angstrom": 2.09, "mean_angstrom": 2.17, "film_atoms": 10, "film_atoms_near_the_least": 10, "near_means_within_angstrom": 0.35}, "Nb–Li": {"least_angstrom": 2.85, "mean_angstrom": 3.13, "film_atoms": 10, "film_atoms_near_the_least": 6, "near_means_within_angstrom": 0.35}, "Nb–Ta": {"least_angstrom": 2.86, "mean_angstrom": 3.05, "film_atoms": 10, "film_atoms_near_the_least": 9, "near_means_within_angstrom": 0.35}}, "in_the_top_angstrom_of_a_cell_of_the_bare_face": "3 O, 2 Li and 1 Ta, for the reconstruction under the film", "area_angstrom2": 81.3, "film_principal_strains": [0.0483, 0.0099], "angle_as_laid_between_film_shortest_in_plane_bond_and_face_shortest_repeat_degrees": 14.9, "k_mesh": [3, 3, 1], "electron_barrier_with_HSE06_edges_eV": 1.13, "ceramic_HSE06_gap_on_its_mesh_eV": 5.5, "barrier_range_over_the_middle_atoms_eV": 0.78, "barrier_definition": "The bulk's HSE06 conduction edge, lined up on the electrostatic potential at the slab's middle atoms, less the slab's r²SCAN+rVV10 Fermi level. The range is the span of those atoms' line-ups. That span is between single sites of a thin, relaxed slab, and isn't the mean's error. In 173 test designs the innermost atoms alone moved the mean by at most about 0.25 eV.", "crystals": ["LiTaO₃ is indexed in R3c, with a = 5.116 Å, c = 13.763 Å, as DFT relaxed it. It started from the Crystallography Open Database's entry 2101846, which PET-MAD relaxed first."], "structure_relaxed_by_PET_MAD": {"cell_angstrom": [[-6.998, 5.435, 0.0], [-7.961, -5.435, 0.0], [0.0, 0.0, 29.902]], "elements": ["O", "O", "O", "O", "O", "O", "Li", "Li", "Li", "Li", "Ta", "Ta", "Ta", "Ta", "O", "O", "O", "O", "O", "O", "O", "O", "O", "O", "O", "O", "Li", "Li", "Li", "Li", "Ta", "Ta", "Ta", "Ta", "O", "O", "O", "O", "O", "O", "O", "O", "O", "O", "O", "O", "Li", "Li", "Li", "Li", "Ta", "Ta", "Ta", "Ta", "O", "O", "O", "O", "O", "O", "O", "O", "O", "O", "O", "O", "Li", "Li", "Li", "Li", "Ta", "Ta", "Ta", "Ta", "O", "O", "O", "O", "O", "O", "Nb", "Nb", "Nb", "Nb", "Nb", "Nb", "Nb", "Nb", "Nb", "Nb", "Nb", "Nb", "Nb", "Nb", "Nb", "Nb", "Nb", "Nb", "Nb", "Nb", "Nb", "Nb", "Nb", "Nb", "Nb", "Nb", "Nb", "Nb", "Nb", "Nb", "Nb", "Nb", "Nb", "Nb", "Nb", "Nb", "Nb", "Nb", "Nb", "Nb"], "positions_angstrom": [[-5.466, 0.146, 5.868], [-12.945, 0.146, 5.868], [-8.052, -0.55, 6.548], [-7.571, 4.885, 6.548], [-7.205, 2.365, 6.185], [-7.687, -3.07, 6.185], [-6.702, -1.518, 5.5], [-6.221, 3.917, 5.5], [-11.514, -0.266, 7.16], [-4.035, -0.266, 7.16], [-8.926, -2.094, 7.436], [-8.445, 3.341, 7.436], [-6.665, 0.72, 7.097], [-7.146, -4.715, 7.097], [-10.702, -1.953, 7.128], [-3.223, -1.953, 7.128], [-13.277, -0.723, 8.332], [-5.798, -0.723, 8.332], [-8.872, -3.904, 8.319], [-8.391, 1.531, 8.319], [-8.604, -1.261, 9.078], [-8.123, 4.174, 9.078], [-5.748, 1.802, 8.541], [-6.229, -3.633, 8.541], [-3.409, 0.478, 9.152], [-10.888, 0.478, 9.152], [-4.297, 3.025, 8.436], [-4.778, -2.41, 8.436], [-7.641, -2.754, 9.97], [-7.16, 2.681, 9.97], [-5.335, 0.293, 9.916], [-12.814, 0.293, 9.916], [-1.669, 0.529, 9.919], [-9.148, 0.529, 9.919], [-7.137, 0.518, 10.551], [-7.619, -4.917, 10.551], [-9.756, -3.256, 10.812], [-9.275, 2.178, 10.812], [-12.392, -1.268, 10.939], [-4.938, -1.277, 10.934], [-4.666, 1.424, 11.436], [-12.226, 1.463, 11.462], [-9.575, -0.492, 11.531], [-1.964, -0.514, 11.551], [-6.887, 3.186, 11.869], [-7.396, -2.172, 11.914], [-7.414, 0.141, 12.588], [-6.981, 5.43, 12.387], [-11.27, -0.013, 12.32], [-3.679, -0.127, 12.229], [-9.335, -2.23, 12.422], [-8.802, 3.062, 12.477], [-5.023, 3.015, 12.424], [-5.55, -2.378, 12.461], [-11.135, -2.234, 13.129], [-3.638, -2.151, 13.061], [-13.344, -0.753, 13.576], [-5.829, -0.638, 13.58], [-8.851, -3.74, 13.63], [-8.468, 1.536, 13.565], [-8.928, -1.128, 14.086], [-8.177, 4.191, 14.121], [-5.578, 2.009, 14.06], [-5.974, -3.289, 14.199], [-3.209, 0.533, 13.973], [-10.997, 0.615, 14.038], [-10.459, -2.167, 15.011], [-11.093, 2.841, 14.847], [-7.669, -2.441, 14.745], [-6.539, 3.395, 14.816], [-4.835, 0.432, 14.863], [-12.662, 0.357, 15.055], [-1.482, 0.373, 14.984], [-9.402, 0.497, 15.14], [-7.673, 0.1, 16.208], [-7.587, -4.901, 15.726], [-8.759, -2.762, 16.388], [-9.594, 2.315, 16.09], [-13.287, -1.569, 16.256], [-4.712, -1.228, 15.992], [-17.235, 1.697, 17.572], [-14.117, 1.848, 17.476], [-21.046, -0.707, 17.461], [-17.986, -0.973, 17.346], [-14.894, -0.819, 17.457], [-11.763, -0.789, 17.542], [-15.991, 4.382, 17.536], [-19.02, -3.696, 17.562], [-15.96, -3.564, 17.506], [-20.016, 2.074, 17.395], [-17.995, 3.181, 19.808], [-15.016, 3.212, 19.812], [-21.966, 0.528, 19.806], [-19.033, 0.429, 19.73], [-16.019, 0.482, 19.745], [-13.014, 0.5, 19.771], [-9.976, 0.541, 19.787], [-20.005, -2.227, 19.758], [-16.972, -2.194, 19.77], [-13.967, -2.232, 19.774], [-16.997, 1.852, 22.072], [-14.005, 1.852, 22.072], [-20.977, -0.865, 22.072], [-17.985, -0.865, 22.072], [-14.994, -0.865, 22.072], [-12.002, -0.865, 22.072], [-16.008, 4.57, 22.072], [-18.974, -3.583, 22.072], [-15.982, -3.583, 22.072], [-19.988, 1.852, 22.072], [-17.998, 3.211, 24.402], [-15.006, 3.211, 24.402], [-21.978, 0.493, 24.402], [-18.987, 0.493, 24.402], [-15.995, 0.493, 24.402], [-13.003, 0.493, 24.402], [-10.012, 0.493, 24.402], [-19.975, -2.224, 24.402], [-16.984, -2.224, 24.402], [-13.992, -2.224, 24.402]]}, "structure_relaxed_by_DFT": {"cell_angstrom": [[-6.998, 5.435, 0.0], [-7.961, -5.435, 0.0], [0.0, 0.0, 29.902]], "elements": ["O", "O", "O", "O", "O", "O", "Li", "Li", "Li", "Li", "Ta", "Ta", "Ta", "Ta", "O", "O", "O", "O", "O", "O", "O", "O", "O", "O", "O", "O", "Li", "Li", "Li", "Li", "Ta", "Ta", "Ta", "Ta", "O", "O", "O", "O", "O", "O", "O", "O", "O", "O", "O", "O", "Li", "Li", "Li", "Li", "Ta", "Ta", "Ta", "Ta", "O", "O", "O", "O", "O", "O", "O", "O", "O", "O", "O", "O", "Li", "Li", "Li", "Li", "Ta", "Ta", "Ta", "Ta", "O", "O", "O", "O", "O", "O", "Nb", "Nb", "Nb", "Nb", "Nb", "Nb", "Nb", "Nb", "Nb", "Nb", "Nb", "Nb", "Nb", "Nb", "Nb", "Nb", "Nb", "Nb", "Nb", "Nb", "Nb", "Nb", "Nb", "Nb", "Nb", "Nb", "Nb", "Nb", "Nb", "Nb", "Nb", "Nb", "Nb", "Nb", "Nb", "Nb", "Nb", "Nb", "Nb", "Nb"], "positions_angstrom": [[-5.466, 0.146, 5.868], [-12.945, 0.146, 5.868], [-8.052, -0.55, 6.548], [-7.571, 4.885, 6.548], [-7.205, 2.365, 6.185], [-7.687, -3.07, 6.185], [-6.702, -1.518, 5.5], [-6.221, 3.917, 5.5], [-11.514, -0.266, 7.16], [-4.035, -0.266, 7.16], [-8.926, -2.094, 7.436], [-8.445, 3.341, 7.436], [-6.665, 0.72, 7.097], [-7.146, -4.715, 7.097], [-10.702, -1.953, 7.128], [-3.223, -1.953, 7.128], [-13.277, -0.723, 8.332], [-5.798, -0.723, 8.332], [-8.872, -3.904, 8.319], [-8.391, 1.531, 8.319], [-8.604, -1.261, 9.078], [-8.123, 4.174, 9.078], [-5.748, 1.802, 8.541], [-6.229, -3.633, 8.541], [-3.409, 0.478, 9.152], [-10.888, 0.478, 9.152], [-4.297, 3.025, 8.436], [-4.778, -2.41, 8.436], [-7.641, -2.754, 9.97], [-7.16, 2.681, 9.97], [-5.335, 0.293, 9.916], [-12.814, 0.293, 9.916], [-1.669, 0.529, 9.919], [-9.148, 0.529, 9.919], [-7.137, 0.518, 10.551], [-7.619, -4.917, 10.551], [-9.756, -3.256, 10.812], [-9.275, 2.178, 10.812], [-12.391, -1.274, 10.911], [-4.907, -1.286, 10.883], [-4.661, 1.426, 11.407], [-12.216, 1.468, 11.428], [-9.582, -0.486, 11.504], [-1.966, -0.522, 11.52], [-6.886, 3.154, 11.845], [-7.382, -2.147, 11.854], [-7.388, 0.14, 12.655], [-6.984, 5.459, 12.418], [-11.289, -0.034, 12.294], [-3.682, -0.13, 12.202], [-9.314, -2.225, 12.429], [-8.788, 3.063, 12.479], [-5.026, 3.01, 12.439], [-5.557, -2.358, 12.447], [-11.125, -2.199, 13.103], [-3.626, -2.153, 13.045], [-13.378, -0.748, 13.505], [-5.772, -0.631, 13.524], [-8.795, -3.742, 13.572], [-8.451, 1.546, 13.566], [-8.88, -1.116, 14.032], [-8.135, 4.225, 14.059], [-5.512, 1.994, 14.047], [-5.973, -3.305, 14.125], [-3.142, 0.56, 13.879], [-11.014, 0.573, 14.016], [-10.438, -2.158, 15.01], [-11.12, 2.813, 14.791], [-7.676, -2.475, 14.711], [-6.577, 3.318, 14.799], [-4.724, 0.401, 14.866], [-12.677, 0.324, 15.034], [-1.5, 0.386, 14.965], [-9.428, 0.505, 15.124], [-7.708, 0.139, 16.171], [-7.578, -4.881, 15.7], [-8.871, -2.81, 16.248], [-9.6, 2.318, 16.003], [-13.222, -1.512, 16.15], [-4.728, -1.257, 15.963], [-17.268, 1.684, 17.556], [-14.171, 1.885, 17.406], [-21.077, -0.691, 17.421], [-17.94, -0.955, 17.279], [-14.889, -0.846, 17.398], [-11.796, -0.761, 17.543], [-16.02, 4.368, 17.475], [-19.111, -3.622, 17.461], [-15.996, -3.538, 17.476], [-20.04, 2.091, 17.365], [-18.018, 3.236, 19.755], [-15.026, 3.259, 19.729], [-21.99, 0.566, 19.733], [-19.036, 0.49, 19.648], [-16.012, 0.498, 19.683], [-13.035, 0.544, 19.701], [-9.995, 0.586, 19.7], [-20.023, -2.195, 19.67], [-16.987, -2.145, 19.675], [-13.992, -2.208, 19.714], [-17.005, 1.9, 21.94], [-14.013, 1.9, 21.94], [-20.985, -0.817, 21.94], [-17.993, -0.817, 21.94], [-15.002, -0.817, 21.94], [-12.01, -0.817, 21.94], [-16.016, 4.618, 21.94], [-18.982, -3.534, 21.94], [-15.99, -3.534, 21.94], [-19.996, 1.9, 21.94], [-18.006, 3.259, 24.271], [-15.015, 3.259, 24.271], [-21.987, 0.542, 24.271], [-18.995, 0.542, 24.271], [-16.003, 0.542, 24.271], [-13.012, 0.542, 24.271], [-10.02, 0.542, 24.271], [-19.984, -2.176, 24.271], [-16.992, -2.176, 24.271], [-14.0, -2.176, 24.271]]}, "notes_on_the_results": {"warnings": ["The ceramic's top, from which the height is taken, is at its highest O, and 0.30 Å above the bare face's. Of the atoms in its outer 1 Å, 4 of 6 O have risen by 0.18 to 0.47 Å, 1 of 4 Ta has risen by 0.20 Å, 1 of 4 Ta has sunk by 0.16 Å and 4 of 4 Li have sunk by 0.27 to 0.54 Å. The rest have kept their heights within 0.1 Å.", "The film lies on a reconstruction that, when bare, is 0.25 J/m² above the other. The work to part assumes that the face has time to rebuild as it's bared, and would be 2.32 J/m² if it hadn't. A film that is laid cold may stay on the lower reconstruction, where it takes 1.92 J/m² to part.", "The face's reconstructions come from short searches, so the film or the bare face may prefer yet another.", "To fit the cell, the film's area is enlarged by over 5%. The metal's surface energy is that strained film's. The comparison with measurements used unstrained ones, so it doesn't test this one.", "The work to part, the contact angle and any cap on the work of adhesion are the strained film's too. A thick film or a drop would shed the strain, and its values would need a less strained cell."], "why_null": "work_to_part_by_PET_MAD_J_per_m2 and given_back_as_sides_relax_J_per_m2 weren't calculated for the slabs that give the work to part."}, "run_times": ["search of a film's placings with PET-MAD (120 atoms): 181 s on 16 vCPUs (AMD EPYC).", "r²SCAN+rVV10 relaxation of a slab, 6 runs (40 to 120 atoms): 33 to 698 s each on 16 vCPUs (AMD EPYC).", "r²SCAN+rVV10 single point of a bare slab, 2 runs (80 atoms): 52 to 72 s each on 16 vCPUs (Intel Xeon).", "r²SCAN+rVV10 single point of a bare film in the DFT code, 2 runs (40 atoms): 37 to 68 s each on 16 vCPUs (Intel Xeon).", "r²SCAN+rVV10 single point of a joined cell, 2 runs (120 atoms): 84 to 96 s each on 16 vCPUs (AMD EPYC, Intel Xeon).", "r²SCAN+rVV10 single point of a crystal (10 atoms): 14 s on 16 vCPUs (Intel Xeon).", "HSE06 single point of a crystal (10 atoms): 11 s on 16 vCPUs (AMD EPYC).", "search of a film's placings with PET-MAD (120 atoms): 175 s on 16 vCPUs (Intel Xeon).", "r²SCAN+rVV10 relaxation of a joined cell (120 atoms): 842 s on 16 vCPUs (Intel Xeon).", "r²SCAN+rVV10 relaxation of a bare slab, 2 runs (80 atoms): 330 to 852 s each on 16 vCPUs (AMD EPYC).", "r²SCAN+rVV10 relaxation of a bare film in the DFT code, 2 runs (40 atoms): 185 to 242 s each on 16 vCPUs (Intel Xeon).", "r²SCAN+rVV10 relaxation of a metal's crystal and slab, 2 runs (8 atoms): 12 to 24 s each on 16 vCPUs (AMD EPYC)."]}